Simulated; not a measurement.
{"formula": "Ca5AuPb4", "space_group": "P4/mmm", "property": "Bader charges", "method": {"name": "r²SCAN, with Bader's analysis of the density", "program": "our DFT code", "known_error": "In our tests on over 100 crystals, our DFT code's and VASP's mean charges of an element differed by 0.01 e in the median, and by about 0.3 e at most, in perchlorates, where our DFT code's match a calculation with all the electrons."}, "notes": ["A Bader charge is not an oxidation state: in a salt it's usually smaller, and in an alloy it also counts how the atoms share the space.", "Our own script averages the atoms' charges, and gives any maximum of the density on a bond between two like atoms of a non-metal or metalloid to those atoms.", "Electrons between the atoms, as in an electride, count as an atom's unless the density has a maximum there.", "The values leave out spin–orbit coupling."], "structure": {"cell": {"a": 3.62, "c": 21.588}, "sites": [["Ca", "1a", 0, 0, 0], ["Ca", "2g", 0, 0, 0.2095], ["Ca", "2g", 0, 0, 0.4162], ["Au", "1d", 0.5, 0.5, 0.5], ["Pb", "2h", 0.5, 0.5, 0.1048], ["Pb", "2h", 0.5, 0.5, 0.3138]], "relaxed_in": "r²SCAN", "starting_structure": "a calculated one from the Alexandria database"}, "values": {"mean_charges_e": {"Ca": 1.34, "Au": -1.46, "Pb": -1.31}, "mean_basin_volumes_Å3": {"Ca": 15.4, "Au": 34.7, "Pb": 42.8}}, "ground_state": {"method": "r²SCAN", "program": "our DFT code", "energy_above_hull_meV_per_atom": 3, "magnetic_order": "none"}, "run_times": {"this_property": ["Our DFT code, r²SCAN single point with Bader charges (10 atoms, 392 k-points): 25 s on 4 vCPUs (Intel Xeon)."]}}